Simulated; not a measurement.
{"formula": "AgCdGaTe3", "space_group": "Cm", "property": "spin–orbit splittings at the band edges", "method": {"name": "r²SCAN with spin–orbit coupling", "program": "dft", "known_error": "In our tests on 11 semiconductors with no atom heavier than tellurium, r²SCAN's split-off energies were typically 5% under the measured ones (in Carrier and Wei, arXiv:cond-mat/0403409), while its gaps are usually too narrow, and its spin splittings have had only one test against measurement (Sakano et al., arXiv:1205.3005)."}, "notes": ["The bands, and so the gap, were made self-consistent with spin–orbit coupling, with no atom moved.", "Coordinates of k are in the reciprocal axes of the conventional cell.", "The remaining notes are on the crystal's structure and ground state.", "The ground state's two gaps alone don't show whether spin–orbit coupling has inverted the bands.", "r²SCAN+rVV10 puts Cu's and Ag's filled d levels too high, so such a compound's gap is typically 0.6 to 1.1 eV too narrow, and can close.", "With spin–orbit coupling a gap in r²SCAN+rVV10 is usually too narrow, unless the bands are inverted, so it needn't be nearer the real one than the gap without."], "caution": "Some of these results are doubtful; see the notes after them.", "structure": {"cell": {"a": 14.826, "b": 4.427, "c": 6.432, "beta": 115.77}, "sites": [["Ag", "2a", 0, 0, 0], ["Cd", "2a", 0.3275, 0, 0.3241], ["Ga", "2a", 0.6592, 0, 0.6404], ["Te", "2a", 0.1594, 0, 0.8834], ["Te", "2a", 0.5007, 0, 0.2534], ["Te", "2a", 0.8246, 0, 0.5899]], "relaxed_in": "r²SCAN+rVV10", "starting_structure": "a calculated one, made by putting other elements into a structure from the Materials Project or the Crystallography Open Database and relaxing it with the learned potential PET-OMat"}, "values": {"r²SCAN_gap_without_the_coupling_eV": 0.32, "r²SCAN_gap_with_the_coupling_eV": 0.21, "valence_top_at": "near k = (0.04, 0, 0)", "conduction_bottom_at": "Γ", "valence_spin_splitting_meV": 23, "valence_spin_splitting_coefficient_α_eV_Å": 1.1, "conduction_spin_splitting_meV": 13, "conduction_spin_splitting_coefficient_α_eV_Å": 1.2}, "ground_state": {"method": "r²SCAN+rVV10", "program": "dft", "energy_above_hull_meV_per_atom": 22, "magnetic_order": "none"}, "notes_on_the_results": {"notes": ["In so narrow a gap the coupling may have inverted the bands, which this calculation doesn't check.", "r²SCAN's gap with the coupling, 0.21 eV, is well under HSE06's with spin–orbit coupling, 0.60, which can make the spin splittings many times too large.", "Without the coupling, the valence edge at Γ has three levels within 480 meV. With it, the second pair of levels there lies 319 meV lower than the first, and the third 876 meV lower. The closest fit to one threefold level has a split-off energy of 637 meV. That doesn't count as a value, since levels so far apart may be unrelated, and fit by chance.", "Without the coupling, the conduction edge isn't a threefold level that lies clear of the other bands, so it gets no split-off energy.", "Spins at the valence edge: the band's two branches lie 23 meV apart. The edge lies 0.020 Å⁻¹ from Γ, where time reversal makes them meet, and 6.4 meV higher than the band there. Near Γ they part by 2αk, with a linear coefficient α of 1.11 eV Å along [0 1 0], 0.65 along [3 0 2], and next to nothing at right angles to both. The spins circle round the point at right angles to k, in Rashba's pattern. Their component along any one axis makes up at most 82% of their squared length, with each direction of k weighted by its splitting squared. But the spin–orbit field that splits the branches keeps less to one axis than the spins do, since they follow it more fully along some axes than along others. The field's share, which is the largest α² over the sum of α² along α's three principal axes, is 75%, and counts as the overall share.", "Spins at the conduction edge: the band's two branches lie 13 meV apart. The edge lies 0.006 Å⁻¹ from Γ, where time reversal makes them meet, and 3.8 meV lower than the band there. Near Γ they part by 2αk, with a linear coefficient α of 1.23 eV Å along [0 1 0], 0.30 roughly along [2 0 3], and next to nothing at right angles to both. The spins keep mostly to one axis, along [2 0 1]. Their component along it makes up 95% of their squared length, with each direction of k weighted by its splitting squared."]}, "run_times": {"this_property": ["r²SCAN single point, 2 runs (6 atoms): 7 s (48 k-points) and 17 s (192 k-points) on 4 vCPUs (AMD EPYC).", "r²SCAN single point with band energies (6 atoms, 135 k-points, bands at 164 k-points): 12 s on 16 vCPUs (AMD EPYC).", "r²SCAN single point with band energies (6 atoms, 135 k-points, bands at 16 k-points): 13 s on 4 vCPUs (AMD EPYC).", "r²SCAN+SOC single point with band energies (6 atoms, 72 k-points, with a search for the band edges): 86 s on 16 vCPUs (AMD EPYC).", "Together these used 29 vCPU-minutes."]}}